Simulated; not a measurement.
{"formula": "La4SnGeO", "space_group": "Cmcm", "property": "a calculation that gave no result", "of": {"calculation": "magnetocrystalline anisotropy", "settings": {"functional": "r2SCAN", "self-consistent": false}}, "method": {"name": "magnetocrystalline anisotropy, for the crystal as relaxed in r²SCAN", "program": "dft"}, "notes": ["The remaining notes are on the crystal's structure and ground state.", "r²SCAN can give a metal moments that are too large, or that the real one lacks, and can choose the wrong order."], "structure": {"cell": {"a": 6.733, "b": 17.647, "c": 6.767}, "sites": [["La", "4c", 0, 0.0611, 0.25], ["La", "4c", 0, 0.4235, 0.25], ["La", "8d", 0.25, 0.25, 0], ["Sn", "4c", 0, 0.6114, 0.25], ["Ge", "4c", 0, 0.8821, 0.25], ["O", "4c", 0, 0.2862, 0.25]], "relaxed_in": "r²SCAN", "starting_structure": "a calculated one from the Alexandria database"}, "ground_state": {"method": "r²SCAN", "program": "dft", "energy_above_hull_meV_per_atom": 74, "magnetic_order": "ferromagnetic"}, "notes_on_the_results": {"notes": ["The anisotropy is not settled, since the spins' response to spin–orbit coupling could not be solved."]}, "run_times": {"this_calculation": ["r²SCAN single point with force-theorem magnetic anisotropy, stopped by an error (14 atoms, 162 k-points, spin-polarised): 2.7 min on 16 vCPUs (Intel Xeon)."]}}